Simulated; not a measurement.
{"property": "capture of carriers at a defect's level", "host": "germanium", "formula": "Ge", "space_group": "Fd-3m", "defect": "Al on a site of Ge next to Ga on a site of Ge", "symbol": "Al_Ge–Ga_Ge", "level": "(-1/-2)", "series": ["Capture at the levels of Al_Ge–Ga_Ge in germanium", "Capture at the (-1/-2) level of Al_Ge in germanium, alone and with a neighbouring defect", "Capture at the (-1/-2) level of Ga_Ge in germanium, alone and with a neighbouring defect"], "method": "Every value is calculated by DFT, and not measured, in our plane-wave PAW DFT code. Each is under its method's name: the screened hybrid HSE06; DD-r²SCAN, which is r²SCAN with a share of 1/ε∞ = 0.065 of unscreened exact exchange; the middle-range hybrid HISS; or plain r²SCAN, whose gap is too narrow. The cell has 216 sites, on the measured lattice (at 298 K, doi:10.1107/S0021889875010965), with a shifted 2×2×2 k-mesh and smooth cutoffs centred on 360 eV (HSE06 and HISS) and 390 eV (DD-r²SCAN and r²SCAN). The defect's runs and the band edges take large frozen cores for Ge. Each charge's start came from a search of many sites, shapes and spins in r²SCAN and HSE06, on an earlier build. HSE06 relaxed those starts. To find two states that a downhill path joins, one charge's structure is then given the other charge and relaxed. Each method relaxed both states at those spins, and followed each along the line through the minima, with closed shells kept unpolarised. Lower electronic states were searched for at both minima's structures, and not at the other points. The points take a looser SCF tolerance than the default, which moved a test's energy by under 0.2 meV. Where the carrier leaves its orbital on the defect, the difference of the two curves is extended as a straight line. Levels have Kumagai and Oba's correction (Phys. Rev. B 89, 195205), and count from that method's own band edges. Cross-sections follow Alkauskas, Yan and Van de Walle (Phys. Rev. B 90, 075202), on each method's anharmonic curves. All take HSE06's electron–phonon coupling with the bands within 26 meV of the edge, uncorrected for the cell's charge, and a point charge's Sommerfeld factor at HSE06's harmonic mean mass. That analysis is by our own code. There is no spin–orbit coupling, dispersion term, vibrational entropy or narrowing of the gap by vibrations.", "lab_check": {"result": "This kind missed most of the marks that were set before it was compared with measurements. Only its levels passed. The figures are HSE06's, mostly for Si, Ge and GaN, and no gate oxide or silicon nitride was checked.", "levels": "Passed in HSE06 and DD-r²SCAN, and missed in the other two. 55 of 57 were found, and missed by 0.13 eV on average (10% of the gap), and by up to 0.67. DD-r²SCAN's missed by 0.13, HISS's by 0.18 and r²SCAN's by 0.28. Differences within a host missed by 0.14 eV, which is 90% of their mean size, though those over 0.2 eV had the right sign in 93% of pairs. The only three in oxides (Ga₂O₃ and ZnO) were all about 0.4 eV too shallow (34 to 71% of their depth). HSE06's gaps of GaN and AlN are 8% too narrow, and the other hybrids' 5 to 16% too wide. Oxides' gaps may be further off.", "relaxation_energies": "Missed. 20 were too large by 0.17 eV on average (53% of the measured mean), as an offset and not a factor, and the other hybrids' were larger still. In GaN about 0.07 eV of that comes from how the measured ones are defined. Changes within a host were good to 28%, and those over 0.1 eV had the right sign in 96% of pairs. Ten phonon energies were 37% too low, largely as they leave out the ions beyond the cell.", "light": "Missed. All 16 energies were too low, by 0.45 eV on average (17%; DD-r²SCAN's missed by 12% and HISS's by 11%) and by up to 1.3 in ZnO, though changes over 0.2 eV within a host all had the right sign. Ten widths in GaN were within 11% on average, but their order was unreliable.", "cross_sections": "Missed badly. 30 of 44 got a value. The 16 that release under three times their relaxation energy were off by a median factor of 10, and by up to 10⁵. The other 14 were off by a median factor of about 6,000, and by up to 10¹⁰ or more, nearly all too low, as were all 7 at attractive centres.", "barriers": "Missed. The cross-sections' own had a value for only 11, which missed by 0.02 eV on average, or as much as their size. Of the 16 classical barriers on the curves, 8 were under 0.1 eV, and the rest were 0.12 to 2.3 eV. So a high barrier or a small cross-section here doesn't show that the real capture is slow."}, "known_error": "A random sample, of 69 levels of 25 defects, was repeated in HSE06 in a cell about twice as large, at one k-point. In gaps over 2 eV the levels moved by 0.3% of the gap on average, the relaxation energies by 1.5% of their mean and the barriers by 5% of theirs. In narrower gaps those were 1.3%, 7% and 27%, the last mostly in a few cases. Cross-sections typically moved under twofold, but at worst by over 10⁵ (in Ge). By the later, fuller set of those repeats, about one in nine distances between the minima, and one in seven Huang–Rhys factors, moved by 10% or more. Searching 26 crossings in all coordinates changed their barriers by about 20% of their mean, and lowered 5 by over 0.1 eV. In a small cell, VASP's HSE06 repeated 172 sums of the two relaxation energies to 0.3% of their mean in the wider gaps, and to 0.5% in the narrower. In one more it ended in another electronic state, and was 55% higher. A barrier that rests on an extended curve is rough. Searching 61 defects again, with three times the random moves, found a lower state at 7 of their 183 stable charges (4%).", "definitions": "Q is the mass-weighted distance along the straight line from the higher charge's minimum (x = 0) to the lower's (x = 1). A charge's relaxation energy is its energy at the other's structure above its own minimum. Its phonon energy is from the cell's curvature along Q about that minimum, and its Huang–Rhys factor counts the phonons in its relaxation. A barrier on the curves is the least classical energy at which the two states meet, with the carrier at its band's edge. Tunnelling or a crossing off the line can make a real activation energy far lower, and a repulsive centre's field adds to it. Marcus's is (released − λ)²/4λ, for the mean relaxation energy λ, where the two are within twofold. A capture is inverted if it releases more than the final charge's relaxation energy. Light's energies are vertical ones, between the level and that band's edge. They're given where they lie in the gap and both charges keep the carrier on the defect, and don't show that it glows. A width is at half height, for a Gaussian. It takes one vibration along the line for all those in the cell, and so is narrower than they would give wherever soft and stiff ones both take part. A cross-section is for direct capture by many phonons alone, into one final structure, and is the coefficient over √(3kT/m), with the density-of-states mass. It leaves out capture through excited or hydrogen-like states, other vibrations, Auger capture and light, so a real one can be far larger. The carrier is taken to be in its band, though many oxides trap holes by themselves. A host's atom between the sites, with an empty site beside it, has sometimes just swung aside by about 1 Å, with its bonds whole. A small v is a vacancy.", "notes_with_values_in_HSE06_unless_they_name_another_method": ["Some of these results are doubtful; see the notes after them."], "band_gap_eV": {"HSE06": 0.79, "DD-r²SCAN": 0.7, "HISS": 1.06, "r²SCAN": 0.45}, "level_above_valence_band_eV": {"HSE06": 0.26, "DD-r²SCAN": 0.23, "HISS": 0.4}, "distance_between_the_minima_u½Å": {"HSE06": 1.99, "DD-r²SCAN": 1.79, "HISS": 2.1}, "longest_move_of_an_atom_Å": {"HSE06": 0.11, "DD-r²SCAN": 0.1, "HISS": 0.14}, "states": [{"charge": -1, "net_spin_μB": 1, "structure_in_HSE06": "One Ga lies on a 4-fold site of Ge, with 3 Ge at 2.42 Å and 1 Al at 2.57 Å. One Al lies on a 4-fold site of Ge, with 3 Ge at 2.44 Å and 1 Ga at 2.57 Å. Those two atoms are 2.57 Å apart.", "relaxation_is_a_rough_one_from_an_extended_curve_in": "HSE06, DD-r²SCAN and HISS", "relaxation_energy_eV": {"HSE06": 0.12, "HISS": 0.17}, "phonon_energy_meV": {"HSE06": 15, "DD-r²SCAN": 11, "HISS": 18}, "Huang_Rhys_factor": {"HSE06": 7.9, "DD-r²SCAN": 2.7, "HISS": 9.8}}, {"charge": -2, "net_spin_μB": 0, "structure_in_HSE06": "One Ga lies on a 4-fold site of Ge, with 1 Al at 2.41 Å and 3 Ge at 2.42 Å. One Al lies on a 4-fold site of Ge, with 1 Ga at 2.41 Å and 3 Ge at 2.44 Å. Those two atoms are 2.41 Å apart.", "relaxation_energy_eV": {"HSE06": 0.16, "DD-r²SCAN": 0.13, "HISS": 0.22}, "phonon_energy_meV": {"HSE06": 19, "DD-r²SCAN": 19, "HISS": 22}, "Huang_Rhys_factor": {"HSE06": 8.2, "DD-r²SCAN": 6.8, "HISS": 10.0}}], "electron_capture": {"reaction": "Al_Ge–Ga_Ge(-1) + e⁻ → Al_Ge–Ga_Ge(-2)", "centre": "repulsive", "energy_released_eV": {"HSE06": 0.53, "DD-r²SCAN": 0.47, "HISS": 0.66}, "barrier_rests_on_an_extended_curve_in": "HSE06 and DD-r²SCAN", "barrier_on_the_curves_eV": {"HSE06": 0.16, "DD-r²SCAN": "0.2 to 0.5, by where the extension begins", "HISS": 0.18}, "Marcus's_barrier_eV": {"HSE06": 0.27, "HISS": 0.27}, "emitted_light_eV": {"HSE06": 0.37, "DD-r²SCAN": 0.35, "HISS": 0.44}, "its_width_at_0_K_eV": {"HSE06": 0.13, "DD-r²SCAN": 0.14, "HISS": 0.16}, "doubts_on_the_cross_section": "In HSE06 the capture releases over three times its relaxation energy, where one vibration gives far too little, and other routes usually take over.", "direct_multiphonon_cross_section_at_300_K_cm²": {"HSE06": 5.8e-19, "HISS": 2.9e-19}, "its_range_among_the_hybrids_in_decades": 0.3, "in_HSE06": {"coupling_eV_per_u½Å": 0.0055, "coupling_taken_at": "Al_Ge–Ga_Ge(-1)", "Sommerfeld_factor_at_300_K": 0.17, "coefficient_at_300_K_cm³_per_s": 1.5e-11, "cross_section_cm²": {"150 K": 1.1e-20, "450 K": 3.2e-18}, "its_activation_energy_near_300_K_eV": 0.13}}, "hole_capture": {"reaction": "Al_Ge–Ga_Ge(-2) + h⁺ → Al_Ge–Ga_Ge(-1)", "centre": "attractive", "energy_released_eV": {"HSE06": 0.26, "DD-r²SCAN": 0.23, "HISS": 0.4}, "barrier_rests_on_an_extended_curve_in": "HSE06, DD-r²SCAN and HISS", "barrier_on_the_curves_eV": {"HSE06": "0.0 to 0.3, by where the extension begins", "HISS": 0.1}, "Marcus's_barrier_eV": {"HSE06": 0.03, "HISS": 0.05}, "absorbed_light_that_frees_the_carrier_eV": {"HSE06": 0.42, "DD-r²SCAN": 0.36, "HISS": 0.63}, "doubts_on_the_cross_section": "An attractive centre often captures much faster through its hydrogen-like states.", "direct_multiphonon_cross_section_at_300_K_cm²": {"DD-r²SCAN": 3.4e-16, "HISS": 5e-14}, "its_range_among_the_hybrids_in_decades": 2.2, "in_HSE06": {"coupling_eV_per_u½Å": 0.045, "coupling_taken_at": "Al_Ge–Ga_Ge(-1)", "Sommerfeld_factor_at_300_K": 5.9}}, "agreement_between_methods": {"the_level_lies": {"in the gap's lower half": "HSE06, DD-r²SCAN and HISS"}, "the_electron's_capture_is": {"inverted": "HSE06, DD-r²SCAN and HISS"}, "the_hole's_capture_is": {"inverted": "HSE06, DD-r²SCAN and HISS"}, "range_of_λ_among_the_hybrids_as_percent_of_its_mean": 86}, "atoms_in_HSE06": {"orbital_that_takes_the_carrier": "By Löwdin's projections at x = 0.5 and one k-point, which can make like atoms differ, it has 17% on Ga1 (mostly p) and 14% on Al1 (mostly p), and 20% on the half of the atoms that is furthest from the defect.", "bonds_and_near_distances_that_change_most_Å_from_-1_to_-2": ["Ga1–Al1 2.567 → 2.414", "Ge7–Ge3 2.458 → 2.436", "Ge8–Ge1 2.458 → 2.436", "Ge9–Ge2 2.458 → 2.436", "Ge11–Ge6 2.456 → 2.435", "Ge5–Ge10 2.456 → 2.435"], "columns": "atom | place at x = 0, in Å from the defect's middle | move to x = 1, in Å | moments at x = 0 and 1, in μB", "nearest_atoms": ["Ga1 | -0.74 -0.74 -0.74 | 0.07 0.07 0.07 | 0.20 0.00", "Al1 | 0.74 0.74 0.74 | -0.02 -0.02 -0.02 | 0.17 0.00", "Ge1 | -2.09 -2.09 0.75 | 0.00 0.00 -0.06 | 0.03 0.00", "Ge2 | 0.75 -2.09 -2.09 | -0.06 0.00 0.00 | 0.03 0.00", "Ge3 | -2.09 0.75 -2.09 | 0.00 -0.06 0.00 | 0.03 0.00", "Ge4 | -0.72 2.13 2.13 | 0.05 0.01 0.01 | 0.03 0.00", "Ge5 | 2.13 2.13 -0.72 | 0.01 0.01 0.05 | 0.03 0.00", "Ge6 | 2.13 -0.72 2.13 | 0.01 0.05 0.01 | 0.03 0.00", "Ge7 | -3.51 -0.66 -3.51 | -0.01 0.00 -0.01 | 0.03 0.00", "Ge8 | -3.51 -3.51 -0.66 | -0.01 -0.01 0.00 | 0.03 0.00", "Ge9 | -0.66 -3.51 -3.51 | 0.00 -0.01 -0.01 | 0.03 0.00", "Ge10 | 3.55 3.55 0.70 | 0.02 0.02 0.00 | 0.02 0.00", "Ge11 | 3.55 0.70 3.55 | 0.02 0.00 0.02 | 0.02 0.00"]}, "curves_in_HSE06": {"columns": "x | Q in u½Å | the cell's energy in eV above its own minimum, of Al_Ge–Ga_Ge(-1) | of Al_Ge–Ga_Ge(-2). Brackets mark a point that the curve leaves out, as one charge's electrons are changing their state there or before it, and a dash one that wasn't obtained.", "points": ["-5.10 | -10.14 | 2.516 | –", "-3.63 | -7.22 | 1.377 | (2.268)", "-2.34 | -4.64 | 0.590 | (1.418)", "-1.12 | -2.23 | 0.139 | 0.640", "0.00 | 0.00 | 0.000 | 0.158", "0.25 | 0.50 | 0.007 | 0.091", "0.50 | 0.99 | 0.028 | 0.042", "0.75 | 1.49 | (0.039) | 0.011", "1.00 | 1.99 | (0.065) | 0.000", "1.92 | 3.81 | (0.300) | 0.161", "2.74 | 5.44 | – | 0.636", "3.50 | 6.94 | – | 1.438", "4.23 | 8.39 | – | 2.645"]}, "host_crystal": {"primitive_cell_Å": ["0.0000 2.8289 -2.8289", "-2.8285 -2.8288 0.0000", "0.0000 2.8289 2.8289"], "supercell_matrix": [[3, 6, 3], [3, 0, 3], [3, 0, -3]], "nearest_image_Å": 17, "means_over_directions_in_HSE06": {"optical_permittivity": 15.36, "static_permittivity": 15.4}, "masses_of_one_band_and_valley_in_HSE06": {"electron": {"density_of_states": 0.21, "harmonic_mean": 0.12}, "hole": {"density_of_states": 0.39, "harmonic_mean": 0.077}}}, "notes_on_the_results": {"notes_with_values_in_HSE06_unless_they_name_another_method": ["In the search for starts this pair at -1 and -2 lay above its separated parts at every Fermi level, so there it isn't bound, and would last only while they can't move.", "In HSE06 the range of the hole's barrier includes an extension from a point at which two orbitals seem to mix, which tends to be too high.", "In HSE06 the curves leave out one or more points at or between the minima, from where the energy or slope breaks from their trend, so barriers beyond that are less sure.", "In r²SCAN a carrier spread over the cell on relaxing, so there are no values."]}, "run_times": ["HSE06 relaxation and search for lower electronic states in our DFT code, 3 runs (216 atoms): 31 to 44 s each on one H100.", "HSE06 in our DFT code: both charges' relaxations, the points of both curves, and the searches for lower electronic states (216 atoms): 414 s on one H100.", "HSE06 relaxation of the perfect supercell, and band edges in the primitive cell, in our DFT code (216 atoms): 15 s on one H100.", "HSE06 electron–phonon couplings with the band edges in our DFT code (216 atoms): 262 s on one H100.", "DD-r²SCAN in our DFT code: both charges' relaxations, the points of both curves, and the searches for lower electronic states (216 atoms): 561 s on one H100.", "DD-r²SCAN relaxation of the perfect supercell, and band edges in the primitive cell, in our DFT code (216 atoms): 21 s on one H200.", "HISS in our DFT code: both charges' relaxations, the points of both curves, and the searches for lower electronic states (216 atoms): 402 s on one H100.", "HISS relaxation of the perfect supercell, and band edges in the primitive cell, in our DFT code (216 atoms): 36 s on one H200.", "r²SCAN in our DFT code: both charges' relaxations, the points of both curves, and the searches for lower electronic states (216 atoms): 2,874 s on 32 vCPUs (AMD EPYC 9755).", "r²SCAN relaxation of the perfect supercell, and band edges in the primitive cell, in our DFT code (216 atoms): 46 s on 32 vCPUs (AMD EPYC)."]}